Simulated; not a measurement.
{"formula": "SeO2", "space_group": "P4_2/mbc", "property": "surface energy and band edges", "of": {"face": "(1 0 0)", "termination": "O, with SeO2 at 1.62 Å beneath it as cut"}, "method": {"name": "r²SCAN+rVV10 on a slab, with HSE06 for the band edges that are marked so", "program": "dft", "known_error": "In our tests on ten faces, ionisation energies were on average 0.4 eV off in HSE06 and 0.8 in r²SCAN, and up to 1.1 and 1.7 too low (MgO), and seven faces' affinities 0.3 and 0.4 eV off on average, and up to 0.9 and 1.2; the surface energy is untested."}, "notes": ["The band edges are the crystal's own, and leave out the face's states in the gap.", "Layers, chains or molecules can stay where the learned potential left them, with forces under the limit, so the outer atoms' moves are unsure.", "The cut isn't flat, but goes round some atoms.", "The cut breaks no bond between nearest neighbours.", "The slab is bare and stoichiometric. A learned potential (PET-OMat) chose its cut and starting positions, from which r²SCAN+rVV10 relaxed it, with its middle held. A reconstruction may have been missed.", "The remaining notes are on the crystal's structure and ground state.", "The gap in r²SCAN+rVV10 is typically 20 to 30% too narrow, by our tests."], "structure": {"cell": {"a": 8.283, "c": 5.065}, "sites": [["Se", "8h", 0.1352, 0.207, 0], ["O", "8g", 0.3622, 0.8622, 0.25], ["O", "8h", 0.0586, 0.8278, 0]], "relaxed_in": "r²SCAN+rVV10", "starting_structure": "a calculated one from the Materials Project", "slab": {"atoms": 72, "thickness_A": 24.8, "surface_cell": {"a": 5.06, "b": 8.28, "gamma": 90.0}}}, "values": {"surface_energy_J_per_m2": 0.45, "ionisation_energy_eV": 8.51, "electron_affinity_eV": 4.48, "ionisation_energy_hse06_eV": 9.24, "electron_affinity_hse06_eV": 4.17, "gap_at_face_eV": 3.9, "filled_surface_states_above_valence_top_eV": 0.13, "tensile_surface_stress_averaged_over_directions_N_per_m": -0.2, "outer_atoms_move_out_from_slab_middle_A": {"O": 0.12}}, "ground_state": {"method": "r²SCAN+rVV10", "program": "dft", "energy_above_hull_meV_per_atom": 0, "magnetic_order": "none"}, "notes_on_the_results": {"notes": ["The remaining notes are on the crystal's structure and ground state.", "The crystal's relaxation began in space group Pbam with 24 atoms in the primitive cell, and ended within 0.03 Å of the higher symmetry of space group P4_2/mbc."]}, "run_times": {"this_property": ["The learned potential PET-OMat, first guess at the structure, which DFT may not use (24 atoms): 9 s on 4 vCPUs (Intel Xeon).", "The learned potential PET-OMat, screening and relaxations of candidate slabs, 4 runs: from 2.8 min (at most 128 atoms, 1 face) to 13 min (at most 128 atoms, 13 faces) on 16 vCPUs, summing to 26 min.", "r²SCAN+rVV10 relaxation in a fixed cell, 8 runs (cell with vacuum): from 1.9 min (72 atoms, 8 k-points, 4 steps) to 28 min (144 atoms, 4 k-points, 6 steps) on 16 vCPUs, summing to 60 min.", "r²SCAN+rVV10 single point, 12 runs (cell with vacuum): from 15 s (48 atoms, 6 k-points) to 5.0 min (144 atoms, 6 k-points) on 16 vCPUs, summing to 15 min.", "r²SCAN+rVV10 single point, 3 runs (24 atoms): from 12 s (40 k-points) to 26 s (36 k-points) on 4 vCPUs (AMD EPYC), summing to 59 s.", "r²SCAN+rVV10 single point with band energies, 4 runs (cell with vacuum): from 93 s (72 atoms, 12 k-points, bands at 22 k-points) to 13 min (144 atoms, 6 k-points, bands at 14 k-points) on 16 vCPUs, summing to 24 min.", "r²SCAN+rVV10 single point with band energies, 2 runs (24 atoms, bands at 1 k-point): 10 s (16 k-points) and 12 s (36 k-points) on 4 vCPUs (AMD EPYC).", "HSE06 single point with band energies (24 atoms, 16 k-points, bands at 1 k-point): 48 s on 16 vCPUs (AMD EPYC).", "HSE06 single point (96 atoms, 2 k-points, cell with vacuum): 38 min on 32 vCPUs (AMD EPYC).", "HSE06 single point, 3 runs (48 atoms, 6 k-points, cell with vacuum): 9.4 to 22 min each on 16 vCPUs (AMD EPYC), summing to 49 min.", "Together these used 67 vCPU-hours.", "These runs were for 4 cuts of its faces together."]}}